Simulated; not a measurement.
{"formula": "Ba3WO5Cl2", "space_group": "Cmcm", "property": "elastic stiffness", "method": {"name": "r²SCAN, from the stresses under strains of about 1% with the atoms relaxed, at 0 K", "program": "dft", "known_error": "In our tests of r²SCAN on semiconductors and insulators without moments, the bulk modulus was typically 6% from the measured one (167 crystals), and the shear modulus 4%, mostly too high (57)."}, "notes": ["The constants are the independent ones, in Voigt's notation, with x along a and y in the plane of a and b.", "The first three moduli are a polycrystal's, as Hill's means of Reuss's and Voigt's bounds, and they give the sound speeds and the Debye temperature. The hydrostatic bulk modulus is a single crystal's, in the limit of zero pressure. The minimum conductivity is Cahill's estimate of what vibrations alone would carry in the same solid fully disordered, at high temperature, and isn't the crystal's.", "An elastically stable crystal can still have unstable vibrations.", "The values leave out spin–orbit coupling.", "The remaining notes are on the crystal's structure and ground state.", "In a wide-gap oxide of Ti, V, Nb, Ta, Mo or W, the gap in r²SCAN is typically 0 to 15% below the measured edge of absorption, by our tests."], "caution": "Some of these results are doubtful; see the notes after them.", "structure": {"cell": {"a": 5.816, "b": 13.822, "c": 11.526}, "sites": [["Ba", "4c", 0, 0.0933, 0.25], ["Ba", "8f", 0, 0.3478, 0.0428], ["W", "4c", 0, 0.7563, 0.25], ["O", "4c", 0, 0.8825, 0.25], ["O", "16h", 0.2229, 0.2792, 0.637], ["Cl", "4a", 0, 0, 0], ["Cl", "4c", 0, 0.5065, 0.25]], "relaxed_in": "r²SCAN", "starting_structure": "a calculated one from the Materials Project"}, "values": {"bulk_modulus_GPa": 47.1, "shear_modulus_GPa": 16.7, "young_modulus_GPa": 44.8, "poisson_ratio": 0.34, "elastically_stable": true, "elastic_constants_GPa": {"C11": 95.4, "C12": 33.2, "C13": 20.3, "C22": 57.9, "C23": 34.3, "C33": 103, "C44": 6.1, "C55": 19.8, "C66": 16.1}, "density_g_per_cm3": 5.35, "hydrostatic_bulk_modulus_GPa": 46.2, "bulk_modulus_bounds_GPa": [46.2, 48.0], "shear_modulus_bounds_GPa": [13.8, 19.6], "universal_anisotropy_index": 2.2, "bulk_over_shear_modulus": 2.82, "young_moduli_along_x_y_z_GPa": [76.4, 38.8, 82.5], "linear_compressibilities_along_x_y_z_per_TPa": [5.55, 11.2, 4.9], "longitudinal_sound_speed_km_per_s": 3.6, "transverse_sound_speed_km_per_s": 1.77, "mean_sound_speed_km_per_s": 1.98, "debye_temperature_K": 214, "minimum_lattice_thermal_conductivity_W_per_m_K": 0.52}, "ground_state": {"method": "r²SCAN", "program": "dft", "energy_above_hull_meV_per_atom": 0, "magnetic_order": "none"}, "notes_on_the_results": {"notes": ["The crystal is so anisotropic that its polycrystal's shear modulus, and what follows from that, is only a rough guide."]}, "run_times": {"this_property": ["r²SCAN relaxation in a fixed cell for the elastic constants, 7 runs (22 atoms, 48 k-points): from 12 s (5 steps) to 41 s (6 steps) on 16 vCPUs, summing to 3.2 min."]}}